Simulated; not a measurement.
{"formula": "CsSbBr6", "space_group": "C2/m", "property": "relaxed structure and formation energy", "method": {"name": "r²SCAN+rVV10", "program": "dft"}, "notes": ["A learned potential took the relaxation's first steps, and DFT finished it. No distortion of lower symmetry was looked for, except any that an order of spins or orbitals brings, so the crystal may be unstable against one.", "The values with spin–orbit coupling rest on a further run, with no atom moved. All the others leave it out.", "The hull is built from a list of measured and predicted phases of these elements, in the same method. Most of those were relaxed by a learned potential and then loosely by DFT, which in a few left the potential's cell as it was.", "A label such as Br1 counts that element's sites, in the structure's order.", "The formation energy is relative to bcc Cs, rhombohedral Sb and solid Br₂."], "caution": "Some of these results are doubtful; see the notes after them.", "values": {"formation_energy_eV_per_atom": -0.9, "energy_above_hull_meV_per_atom": 39, "cohesive_energy_eV_per_atom": 2.46, "band_gap_eV": 0.89, "gap_is_direct": false, "least_direct_gap_eV": 1.01, "density_g_per_cm3": 4.1, "volume_Å3_per_atom": 37.13, "magnetic_order": "none", "formation_energy_with_spin_orbit_eV_per_atom": -0.898, "band_gap_with_spin_orbit_eV": 0.9, "least_direct_gap_with_spin_orbit_eV": 0.99, "dimensions_of_bonding": 3, "is_polar": false, "nearest_neighbours_Å": {"Sb–Br": 2.57, "Cs–Br": 3.7}, "neighbours": {"Cs": "12 Br at 3.70 to 4.33 Å", "Sb": "6 Br (4 at 2.57 and 2 at 2.60 Å) [SbBr₆ octahedron]", "Br1": "1 Sb at 2.60 Å and 2 Cs at 3.79 and 4.04 Å", "Br2": "1 Sb at 2.57 Å and 2 Cs at 3.70 and 4.33 Å"}, "lowest_mixture_of_other_formulas": [{"formula": "Cs2SbBr6", "space_group": "Fm-3m", "share_of_atoms": 0.562, "formation_energy_eV_per_atom": -1.326, "structure_is_from": "the Materials Project"}, {"formula": "SbBr3", "space_group": "Pnma", "share_of_atoms": 0.25, "formation_energy_eV_per_atom": -0.663, "structure_is_from": "the Materials Project"}, {"formula": "Br2", "share_of_atoms": 0.188}], "energy_above_that_mixture_meV_per_atom": 11}, "structure": {"cell": {"a": 10.115, "b": 10.019, "c": 7.14, "beta": 124.82}, "sites": [["Cs", "2a", 0, 0, 0], ["Sb", "2b", 0, 0.5, 0], ["Br", "4i", 0.1944, 0, 0.6763], ["Br", "8j", 0.0438, 0.3207, 0.7834]], "relaxed_in": "r²SCAN+rVV10", "before_relaxation": {"source": "a calculated one from the Alexandria database", "space_group": "C2/m", "cell": {"a": 10.421, "b": 10.496, "c": 7.419, "beta": 124.86}, "sites": [["Cs", "2a", 0, 0, 0], ["Sb", "2b", 0, 0.5, 0], ["Br", "4i", 0.1981, 0, 0.6893], ["Br", "8j", 0.0409, 0.3262, 0.7878]]}}, "notes_on_the_results": {"notes": ["In a separate calculation of its elastic constants at 0 K, a strain lowered the structure's energy, so it came out mechanically unstable. These values are for it undistorted.", "The crystal lies 39 meV per atom above another structure of this formula, one built by analogy with a form of CsSbCl₆, in space group C2/c. That structure has a formation energy of −0.939 eV per atom and 33.5 Å³ per atom, and is listed with 16 atoms in its primitive cell. On its own mesh of k-points, that structure's gap is 1.4 eV in r²SCAN+rVV10.", "The relaxed crystal is itself among the listed phases, one from Alexandria.", "No moments survive from a start with parallel spins.", "The band gap is indirect, from a point near k = (0, 0.57, 0) to Γ. The least direct gap lies at Γ. Here k is in the reciprocal axes of the conventional cell.", "At its size, the gap in r²SCAN+rVV10 is typically 20 to 40% too narrow, by our tests, and can be under half the real one."], "on_the_method": {"known_error": "On compounds with a large volume per atom in our tests, it missed measured formation enthalpies by 0.06 eV per atom and volumes by 1.7% on average. Its competing phases and elements may have used any of our builds. Put on one zero, their energies agreed within 0.13 meV per atom in nine of ten, but about one magnetic run in fifty ended in another state."}}, "run_times": {"relaxation_and_ground_state": ["The learned potential PET-MAD, first guess at the structure, which DFT may not use (8 atoms): 10 s on 4 vCPUs (AMD EPYC).", "r²SCAN+rVV10 single point, 2 runs (8 atoms): 4 s (45 k-points) and 8 s (32 k-points, spin-polarised) on 4 vCPUs (AMD EPYC).", "r²SCAN+rVV10 relaxation, 2 runs (8 atoms): 11 s (60 k-points, 7 steps) and 11 s (144 k-points, 2 steps) on 16 vCPUs.", "r²SCAN+rVV10 single point with band energies (8 atoms, 72 k-points, bands at 145 k-points): 6 s on 16 vCPUs (AMD EPYC).", "r²SCAN+rVV10 single point with band energies (8 atoms, 72 k-points, bands at 14 k-points): 15 s on 4 vCPUs (Intel Xeon).", "r²SCAN+rVV10+SOC single point with band energies (8 atoms, 45 k-points, bands at 11 k-points): 6 s on 16 vCPUs (AMD EPYC).", "Together these used 12 vCPU-minutes."]}}